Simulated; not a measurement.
{"series": "on several surfaces: first BCl₃ binds at X–H and loses Cl as HCl; then NH₃ replaces the grafted group's Cl with NH₂, releasing HCl (twice); and in this step the grafted group loses NH₂ as NH₃ to another X–H", "what_changes": "the surface", "about": "These values are gathered from the members' own records, and the series may have further members that aren't given here. A pair of members is compared in the methods that have both. The methods disagree on it if two put it in opposite orders, each by more than any stated margin, and it's otherwise too close to tell if one is within that margin. Signs are counted likewise. A percentage is null where the mean size is within the margin. Agreement between methods doesn't show that they're right.", "quantities": [{"quantity": "the largest rise on the whole way from the reactants to the products, any desorption included, in eV", "methods_and_checks": [{"for": ["AlN(10-10), with one NH₂ on each top Al and one H on each top N"], "about": "Plane-wave PAW DFT on slabs in VASP 6.6.1, with no zero-point terms. A learned potential proposed the structures, r²SCAN+rVV10 converged them, and any other method is a single point on those. This sort of step hasn't been checked against measurements. Where 17 of our saddles' energies from the gas were set against experiments, mostly for small molecules on silicon and metals, r²SCAN+rVV10 was off by 0.38 eV on average (70% of their mean size), and too low in 16. On the same structures the error was 0.30 eV (55%) in rev-vdW-DF2, 0.28 eV (51%) in RPBE. These checks, and any counts of repeated searches, are from calculations in our DFT code, another code. On our DFT code's structures for 81 cases, VASP's barriers and energies differed from that code's by a mean 0.016 eV in r²SCAN+rVV10 (1.4% of their mean size), by 0.009 eV or less in HSE06-D3(BJ) and RPBE (under 1%), and by 0.031 eV in rev-vdW-DF2 (3%). In the 38 quickest of 64 cases that were repeated whole, r²SCAN+rVV10's values differed by a median 0.013 eV (1%). But three of those searches ended with another path or site, and had values up to fourfold, or 1.5 eV, apart. RPBE has no dispersion term, so can put a state that dispersion binds, as it does a large adsorbed molecule, far too high. The methods' agreement is therefore also counted without it."}, {"for": ["β-Si₃N₄(0001) with 6.0 NH₂ and 6.0 NH per nm²"], "about": "Plane-wave PAW DFT on slabs in VASP 6.6.1, with no zero-point terms. A learned potential proposed the structures, r²SCAN+rVV10 converged them, and any other method is a single point on those. This sort of step hasn't been checked against measurements. Where 17 of our saddles' energies from the gas were set against experiments, mostly for small molecules on silicon and metals, r²SCAN+rVV10 was off by 0.38 eV on average (70% of their mean size), and too low in 16. On the same structures the error was 0.30 eV (55%) in rev-vdW-DF2, 0.28 eV (51%) in RPBE. These checks, and any counts of repeated searches, are from calculations in our DFT code, another code. On our DFT code's structures for 81 cases, VASP's barriers and energies differed from that code's by a mean 0.016 eV in r²SCAN+rVV10 (1.4% of their mean size), by 0.009 eV or less in HSE06-D3(BJ) and RPBE (under 1%), and by 0.031 eV in rev-vdW-DF2 (3%). In the 38 quickest of 64 cases that were repeated whole, r²SCAN+rVV10's values differed by a median 0.013 eV (1%). But three of those searches ended with another path or site, and had values up to fourfold, or 1.5 eV, apart. RPBE has no dispersion term, so can put a state that dispersion binds, as it does a large adsorbed molecule, far too high. The methods' agreement is therefore also counted without it. A value “on a cluster” is a hybrid's on the slab, corrected to the named method on a cluster that is cut from it, and so isn't independent of that hybrid's."}], "members": [{"member": "AlN(10-10), with one NH₂ on each top Al and one H on each top N", "note": "Its own record lists a doubt.", "r²SCAN+rVV10": 0.94, "HSE06-D3(BJ)": 0.97, "rev-vdW-DF2": 0.85, "RPBE": 0.87}, {"member": "β-Si₃N₄(0001) with 6.0 NH₂ and 6.0 NH per nm²", "note": "Its own record lists a doubt. One of its bonds parts where no saddle was located, so its value may be too low.", "r²SCAN+rVV10": 1.6, "CCSD(T) on a cluster": 1.65, "HSE06-D3(BJ)": 1.61, "rev-vdW-DF2": 1.52, "RPBE": 1.97, "ωB97M-V on a cluster": 1.65}], "agreement": {"margin": 0.03, "all methods but RPBE and CCSD(T) on a cluster and ωB97M-V on a cluster": {"on_each_member's_sign": {"agree": 2, "disagree": 0}, "on_each_pair's_order": {"agree": 1, "disagree": 0}}, "all methods": {"on_each_member's_sign": {"agree": 2, "disagree": 0}, "on_each_pair's_order": {"agree": 1, "disagree": 0}}, "HSE06-D3(BJ) against r²SCAN+rVV10": {"on_each_member's_sign": {"agree": 2, "disagree": 0}, "on_each_pair's_order": {"agree": 1, "disagree": 0}, "mean_difference": 0.02, "mean_absolute_difference_as_percent_of_the_mean_size": 1.6, "mean_absolute_difference_in_changes_between_members_as_percent_of_their_mean_size": 3.0}, "rev-vdW-DF2 against r²SCAN+rVV10": {"on_each_member's_sign": {"agree": 2, "disagree": 0}, "on_each_pair's_order": {"agree": 1, "disagree": 0}, "mean_difference": -0.085, "mean_absolute_difference_as_percent_of_the_mean_size": 6.7, "mean_absolute_difference_in_changes_between_members_as_percent_of_their_mean_size": 1.5}, "RPBE against r²SCAN+rVV10": {"on_each_member's_sign": {"agree": 2, "disagree": 0}, "on_each_pair's_order": {"agree": 1, "disagree": 0}, "mean_difference": 0.15, "mean_absolute_difference_as_percent_of_the_mean_size": 17.3, "mean_absolute_difference_in_changes_between_members_as_percent_of_their_mean_size": 66.7}}}, {"quantity": "the reaction energy, in eV", "methods_and_checks": [{"for": ["AlN(10-10), with one NH₂ on each top Al and one H on each top N"], "about": "Plane-wave PAW DFT on slabs in VASP 6.6.1, with no zero-point terms. A learned potential proposed the structures, r²SCAN+rVV10 converged them, and any other method is a single point on those. This sort of step hasn't been checked against measurements. Where 17 of our saddles' energies from the gas were set against experiments, mostly for small molecules on silicon and metals, r²SCAN+rVV10 was off by 0.38 eV on average (70% of their mean size), and too low in 16. On the same structures the error was 0.30 eV (55%) in rev-vdW-DF2, 0.28 eV (51%) in RPBE. These checks, and any counts of repeated searches, are from calculations in our DFT code, another code. On our DFT code's structures for 81 cases, VASP's barriers and energies differed from that code's by a mean 0.016 eV in r²SCAN+rVV10 (1.4% of their mean size), by 0.009 eV or less in HSE06-D3(BJ) and RPBE (under 1%), and by 0.031 eV in rev-vdW-DF2 (3%). In the 38 quickest of 64 cases that were repeated whole, r²SCAN+rVV10's values differed by a median 0.013 eV (1%). But three of those searches ended with another path or site, and had values up to fourfold, or 1.5 eV, apart. RPBE has no dispersion term, so can put a state that dispersion binds, as it does a large adsorbed molecule, far too high. The methods' agreement is therefore also counted without it."}, {"for": ["β-Si₃N₄(0001) with 6.0 NH₂ and 6.0 NH per nm²"], "about": "Plane-wave PAW DFT on slabs in VASP 6.6.1, with no zero-point terms. A learned potential proposed the structures, r²SCAN+rVV10 converged them, and any other method is a single point on those. This sort of step hasn't been checked against measurements. Where 17 of our saddles' energies from the gas were set against experiments, mostly for small molecules on silicon and metals, r²SCAN+rVV10 was off by 0.38 eV on average (70% of their mean size), and too low in 16. On the same structures the error was 0.30 eV (55%) in rev-vdW-DF2, 0.28 eV (51%) in RPBE. These checks, and any counts of repeated searches, are from calculations in our DFT code, another code. On our DFT code's structures for 81 cases, VASP's barriers and energies differed from that code's by a mean 0.016 eV in r²SCAN+rVV10 (1.4% of their mean size), by 0.009 eV or less in HSE06-D3(BJ) and RPBE (under 1%), and by 0.031 eV in rev-vdW-DF2 (3%). In the 38 quickest of 64 cases that were repeated whole, r²SCAN+rVV10's values differed by a median 0.013 eV (1%). But three of those searches ended with another path or site, and had values up to fourfold, or 1.5 eV, apart. RPBE has no dispersion term, so can put a state that dispersion binds, as it does a large adsorbed molecule, far too high. The methods' agreement is therefore also counted without it. A value “on a cluster” is a hybrid's on the slab, corrected to the named method on a cluster that is cut from it, and so isn't independent of that hybrid's."}], "members": [{"member": "AlN(10-10), with one NH₂ on each top Al and one H on each top N", "note": "Its own record lists a doubt.", "r²SCAN+rVV10": 0.25, "HSE06-D3(BJ)": 0.26, "rev-vdW-DF2": 0.16, "RPBE": -0.58}, {"member": "β-Si₃N₄(0001) with 6.0 NH₂ and 6.0 NH per nm²", "note": "Its own record lists a doubt.", "r²SCAN+rVV10": 1.08, "CCSD(T) on a cluster": 0.99, "HSE06-D3(BJ)": 1.05, "rev-vdW-DF2": 1.01, "RPBE": 0.9, "ωB97M-V on a cluster": 1.04}], "agreement": {"margin": 0.03, "all methods but RPBE and CCSD(T) on a cluster and ωB97M-V on a cluster": {"on_each_member's_sign": {"agree": 2, "disagree": 0}, "on_each_pair's_order": {"agree": 1, "disagree": 0}}, "all methods": {"on_each_member's_sign": {"agree": 1, "disagree": 1}, "on_each_pair's_order": {"agree": 1, "disagree": 0}}, "HSE06-D3(BJ) against r²SCAN+rVV10": {"on_each_member's_sign": {"agree": 2, "disagree": 0}, "on_each_pair's_order": {"agree": 1, "disagree": 0}, "mean_difference": -0.01, "mean_absolute_difference_as_percent_of_the_mean_size": 3.0, "mean_absolute_difference_in_changes_between_members_as_percent_of_their_mean_size": 4.8}, "rev-vdW-DF2 against r²SCAN+rVV10": {"on_each_member's_sign": {"agree": 2, "disagree": 0}, "on_each_pair's_order": {"agree": 1, "disagree": 0}, "mean_difference": -0.08, "mean_absolute_difference_as_percent_of_the_mean_size": 12.0, "mean_absolute_difference_in_changes_between_members_as_percent_of_their_mean_size": 2.4}, "RPBE against r²SCAN+rVV10": {"on_each_member's_sign": {"agree": 1, "disagree": 1}, "on_each_pair's_order": {"agree": 1, "disagree": 0}, "mean_difference": -0.505, "mean_absolute_difference_as_percent_of_the_mean_size": 75.9, "mean_absolute_difference_in_changes_between_members_as_percent_of_their_mean_size": 78.3}}}]}